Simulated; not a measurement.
{"material": "amorphous SiO₂/largely crystalline HfO₂ with an oxide layer of 50% Al and 50% Y", "family": "dipole layers between amorphous silica and largely crystalline hafnia", "design": {"dopant": "Y", "codopant": "Al", "share": 50}, "added_cations_1e14_per_cm2": {"Al": 3.63, "Y": 3.63}, "method": "Learned potentials made this structure. NEP89 quenched the two films, and PET-MAD relaxed them, and then, with every mass set to 25 u, melted the middle of the stack at 5000 K, held it at 3200 K for 4.5 ps, cooled it to 1400 K in 9 ps and then to 100 K, and relaxed it. r²SCAN at 500 eV (PAW, Γ point, dipole correction) then relaxed it for up to 12 steps, towards 0.12 eV/Å. Atoms tagged 0 stayed where the potentials put them, and those tagged 2 moved as one body. The undoped stacks' and crystalline oxides' values were calculated beforehand in the DFT code, with the same PAW files. A threshold shift is the vacuum step of a blank, which is the same stack with a layer of HfO₂, less this stack's.", "check_against_measurements": "This method missed its check: for six elements, differences between mean shifts were 0.32 V off, where 0.25 was allowed and predicting no change gives 0.44. That supports a large change's direction, and not its size. The other quantities are unchecked. Measured with Al alone, in other stacks: +40 mV for each 10¹⁴/cm² (Suarez-Segovia et al., IEEE Electron Device Letters), and +0.12 V for 0.56 nm of its oxide (Zheng et al., IEEE Transactions on Electron Devices, 2022). Measured with Y alone, in other stacks: −0.14 V for 0.1 nm of its oxide, and −0.22 V for 0.7 nm (Zheng et al., IEEE Transactions on Electron Devices, 2022).", "limits": "There is no silicon channel, gate metal or fixed charge, and the layer was put at the interface by hand. The potentials have no explicit long-range electrostatics. PET-MAD's energies favour large dipoles more than r²SCAN's do, so it probably exaggerates differences between layers. The slab's free faces can set its gap. The melt's height is fixed by an assumed volume for each oxide, which the added thickness mostly repeats.", "note": "This is one small glass. Its step scatters from glass to glass by 0.6 to 1.2 V, depending on the layer, so only the mean of many is a prediction. A state's shares are as the DFT code divides it among the atoms, and another division would give other shares.", "zero_of_the_shifts": "The blank only adds HfO₂ to HfO₂, which should shift nothing, yet its vacuum step lies 0.26 ± 0.05 V from that of the stack with no layer, for an unknown cause. So the zero of these shifts is unsure by about that much, and those from the blank were mostly more negative than the measured ones. This layer's mean shift is negative from the blank and positive from the stack with no layer, so the calculation doesn't show which way it moves a threshold.", "threshold_shift_of_all_cells_V": {"mean": -0.181, "standard_error": 0.07, "cells": 128, "mean_from_the_stack_with_no_layer": 0.084}, "r2SCAN": {"vacuum_step_hafnia_less_silica_eV": -1.513, "slab_gap_eV": 3.727, "highest_filled_state_shares": {"O": 0.95, "Si": 0.0, "Hf": 0.03, "Al": 0.0, "Y": 0.01}, "lowest_empty_state_shares": {"O": 0.45, "Si": 0.0, "Hf": 0.55, "Al": 0.0, "Y": 0.0}, "threshold_shift_V": 0.052, "largest_force_left_eV_per_angstrom": 0.271, "dopants": {"Al": {"effective_coordination_number": 4.53, "oxygen_bond_angstrom": 1.825, "share_of_its_oxygens_on_Si": 0.24, "share_of_its_oxygens_on_Hf": 0.71}, "Y": {"effective_coordination_number": 5.41, "oxygen_bond_angstrom": 2.261, "share_of_its_oxygens_on_Si": 0.37, "share_of_its_oxygens_on_Hf": 0.63}}, "Si_O_Si_bridges": 45, "oxygens_on_one_Si": 7, "O_O_bonds": 0}, "structure_from_the_learned_potentials": {"cell_angstrom": [10.5, 10.5, 29.0], "elements": "O Si O O O O O O O O O O O Si Si Si O O Si Si O O O O Si Si O Si Si O Si O Si O O O O Si O Si Si O O O Si O O O O O Si O O O O O O O Si O Si O Si O O Si Si Si Si O O O Hf O O Hf Hf O O O O O O O O O O O O Hf O O O Hf O Hf O O O O O O Hf O Hf O O Hf Hf Hf O O Hf O O O Hf Hf O O O O Hf O Hf Hf O Hf O Hf O Hf O O Hf Hf O O O Hf O O O Hf O Al O Al Al O O Y O Al O O O O Y O Y O O Y", "tags": "01100111000100001100110111110001100100111000001010010110000111100011001111121122222111212221111211212221112211212222112211212122112221122211121211111111111111111111", "positions_angstrom": [[9.02, 7.674, 6.182], [8.685, 8.942, 12.184], [3.566, 7.452, 10.746], [6.569, 7.898, 8.792], [5.704, 0.952, 7.834], [5.421, 7.482, 12.641], [9.272, 10.376, 11.884], [2.603, 1.596, 10.026], [7.184, 9.766, 6.244], [5.627, 4.313, 5.616], [6.888, 3.154, 7.501], [8.898, 1.44, 13.701], [9.786, 10.264, 6.142], [10.114, 6.482, 6.52], [3.222, 9.884, 6.462], [6.782, 3.162, 5.873], [7.318, 9.314, 13.23], [10.241, 5.493, 15.855], [4.653, 4.762, 6.882], [9.652, 3.538, 6.157], [5.672, 6.001, 10.487], [1.032, 7.341, 11.017], [3.261, 10.345, 8.014], [5.96, 2.397, 9.899], [3.545, 4.028, 13.333], [2.182, 7.826, 9.962], [1.969, 9.454, 9.894], [0.605, 7.136, 12.609], [9.175, 4.836, 8.779], [6.327, 1.685, 5.382], [5.993, 0.391, 6.31], [6.969, 10.4, 9.968], [5.857, 8.5, 13.808], [0.166, 2.249, 6.015], [3.303, 5.57, 6.457], [0.038, 5.6, 12.589], [5.41, 5.811, 7.848], [2.508, 6.942, 6.874], [6.265, 1.133, 12.248], [1.945, 2.321, 11.332], [7.611, 8.993, 9.446], [2.224, 7.022, 8.467], [3.272, 8.268, 6.382], [9.987, 6.098, 8.112], [8.67, 9.215, 6.673], [1.891, 0.118, 5.841], [8.16, 8.269, 10.809], [4.352, 3.371, 7.718], [8.403, 1.961, 10.982], [10.084, 5.055, 5.71], [0.534, 0.724, 6.544], [9.878, 3.238, 12.544], [1.067, 7.062, 6.163], [3.68, 7.579, 16.479], [3.163, 2.565, 12.43], [8.748, 9.251, 8.294], [8.274, 3.358, 5.301], [9.363, 3.619, 7.74], [5.638, 2.512, 8.307], [9.703, 4.529, 10.236], [6.921, 1.349, 10.739], [3.956, 5.267, 12.361], [9.564, 1.547, 12.149], [4.597, 10.316, 5.742], [0.81, 0.624, 8.174], [6.348, 6.304, 9.048], [0.02, 4.364, 11.581], [4.614, 6.543, 11.58], [2.168, 0.381, 9.064], [7.698, 5.417, 9.043], [9.739, 8.007, 12.923], [0.724, 1.371, 11.806], [1.827, 7.701, 19.046], [8.294, 6.038, 19.361], [6.538, 0.918, 19.112], [2.011, 0.796, 23.266], [1.993, 0.528, 19.624], [0.279, 3.538, 20.109], [3.76, 7.195, 23.698], [3.76, 10.002, 23.639], [7.258, 10.004, 23.647], [7.261, 1.945, 23.697], [3.76, 4.753, 23.644], [5.664, 7.563, 18.622], [5.564, 4.864, 18.831], [3.069, 6.066, 19.363], [9.0, 4.799, 21.69], [1.085, 7.287, 17.289], [9.009, 7.521, 21.883], [9.009, 0.799, 23.269], [5.508, 10.047, 21.685], [4.033, 0.823, 19.666], [2.303, 4.266, 14.294], [5.432, 9.69, 19.403], [0.458, 5.917, 19.265], [2.01, 6.047, 23.271], [7.196, 5.41, 16.924], [9.071, 8.232, 17.832], [8.999, 10.048, 21.685], [7.273, 9.014, 20.068], [7.258, 4.755, 23.652], [5.509, 4.799, 21.69], [5.511, 0.798, 23.27], [4.662, 9.558, 14.138], [2.013, 4.249, 19.22], [3.792, 8.449, 20.096], [3.76, 1.943, 23.697], [0.261, 3.384, 22.171], [9.078, 9.574, 19.264], [9.694, 6.386, 17.545], [2.008, 4.795, 21.688], [9.154, 4.074, 18.316], [3.762, 8.633, 22.168], [2.011, 2.268, 21.879], [5.51, 7.52, 21.885], [2.007, 10.044, 21.684], [6.238, 3.921, 15.667], [9.748, 2.14, 17.909], [0.258, 10.003, 23.636], [0.261, 7.195, 23.697], [8.078, 2.588, 16.538], [2.247, 4.283, 17.211], [0.261, 8.632, 22.167], [3.053, 1.359, 15.702], [7.26, 3.388, 22.174], [4.933, 6.326, 19.947], [7.262, 7.197, 23.699], [3.761, 3.384, 22.17], [8.64, 0.385, 17.684], [6.822, 0.991, 17.016], [0.262, 1.944, 23.696], [9.009, 6.049, 23.274], [5.512, 2.271, 21.885], [0.336, 2.371, 16.282], [5.588, 6.855, 16.668], [5.511, 6.048, 23.275], [9.01, 2.272, 21.883], [0.259, 4.753, 23.642], [6.38, 7.838, 15.161], [5.384, 2.591, 19.359], [3.676, 3.474, 20.093], [2.01, 7.518, 21.881], [7.164, 3.406, 19.993], [7.26, 8.638, 22.171], [5.363, 9.956, 17.336], [7.356, 0.673, 13.594], [0.341, 8.677, 20.034], [9.576, 4.926, 19.938], [7.376, 4.726, 18.612], [6.361, 1.033, 14.985], [2.236, 9.642, 18.248], [3.464, 9.682, 16.362], [1.891, 2.158, 18.413], [2.086, 2.582, 16.612], [4.831, 3.36, 14.099], [10.421, 0.756, 19.372], [1.479, 3.841, 11.067], [4.791, 5.306, 15.8], [2.087, 6.062, 15.614], [5.561, 2.598, 17.341], [9.474, 3.652, 14.796], [1.672, 7.298, 13.776], [7.529, 4.238, 14.334], [4.39, 1.242, 13.86]]}, "structure_after_r2SCAN": {"cell_angstrom": [10.5, 10.5, 29.0], "elements": "O Si O O O O O O O O O O O Si Si Si O O Si Si O O O O Si Si O Si Si O Si O Si O O O O Si O Si Si O O O Si O O O O O Si O O O O O O O Si O Si O Si O O Si Si Si Si O O O Hf O O Hf Hf O O O O O O O O O O O O Hf O O O Hf O Hf O O O O O O Hf O Hf O O Hf Hf Hf O O Hf O O O Hf Hf O O O O Hf O Hf Hf O Hf O Hf O Hf O O Hf Hf O O O Hf O O O Hf O Al O Al Al O O Y O Al O O O O Y O Y O O Y", "tags": "01100111000100001100110111110001100100111000001010010110000111100011001111121122222111212221111211212221112211212222112211212122112221122211121211111111111111111111", "positions_angstrom": [[9.02, 7.674, 6.182], [8.829, 8.89, 12.062], [3.568, 7.483, 10.74], [6.569, 7.898, 8.792], [5.704, 0.952, 7.834], [5.527, 7.442, 12.528], [9.505, 10.264, 11.676], [2.75, 1.628, 9.894], [7.184, 9.766, 6.244], [5.627, 4.313, 5.616], [6.888, 3.154, 7.501], [9.09, 1.32, 13.509], [9.786, 10.264, 6.142], [10.114, 6.482, 6.52], [3.222, 9.884, 6.462], [6.782, 3.162, 5.873], [7.459, 9.321, 13.044], [10.473, 5.626, 15.559], [4.653, 4.762, 6.882], [9.652, 3.538, 6.157], [5.616, 5.935, 10.441], [1.014, 7.29, 10.916], [3.261, 10.345, 8.014], [6.033, 2.408, 9.876], [3.672, 3.974, 13.246], [2.192, 7.834, 9.935], [1.981, 9.465, 9.908], [0.68, 7.084, 12.517], [9.175, 4.836, 8.779], [6.327, 1.685, 5.382], [5.993, 0.391, 6.31], [6.987, 10.366, 9.923], [6.028, 8.5, 13.623], [0.166, 2.249, 6.015], [3.303, 5.57, 6.457], [0.223, 5.499, 12.572], [5.41, 5.811, 7.848], [2.508, 6.942, 6.874], [6.415, 1.138, 12.125], [2.053, 2.354, 11.166], [7.63, 8.963, 9.429], [2.224, 7.022, 8.467], [3.272, 8.268, 6.382], [9.987, 6.098, 8.112], [8.67, 9.215, 6.673], [1.891, 0.118, 5.841], [8.229, 8.195, 10.735], [4.352, 3.371, 7.718], [8.558, 1.872, 10.814], [10.084, 5.055, 5.71], [0.534, 0.724, 6.544], [10.06, 3.143, 12.394], [1.067, 7.062, 6.163], [3.904, 7.644, 16.227], [3.236, 2.607, 12.282], [8.748, 9.251, 8.294], [8.274, 3.358, 5.301], [9.363, 3.619, 7.74], [5.638, 2.512, 8.307], [9.7, 4.569, 10.236], [7.038, 1.34, 10.624], [3.885, 5.318, 12.368], [9.73, 1.448, 11.973], [4.597, 10.316, 5.742], [0.81, 0.624, 8.174], [6.348, 6.304, 9.048], [0.129, 4.331, 11.478], [4.609, 6.541, 11.539], [2.168, 0.381, 9.064], [7.698, 5.417, 9.043], [9.795, 7.902, 12.859], [0.876, 1.33, 11.58], [2.09, 7.799, 18.749], [8.543, 6.083, 18.942], [6.816, 0.973, 18.797], [2.241, 0.848, 22.867], [2.248, 0.715, 19.239], [0.496, 3.561, 19.713], [3.99, 7.247, 23.298], [3.99, 10.054, 23.239], [7.488, 10.056, 23.247], [7.491, 1.997, 23.297], [3.99, 4.804, 23.244], [5.917, 7.608, 18.295], [5.804, 4.935, 18.439], [3.315, 6.128, 19.0], [9.23, 4.851, 21.291], [1.326, 7.408, 16.991], [9.239, 7.572, 21.483], [9.239, 0.85, 22.869], [5.738, 10.099, 21.285], [4.294, 0.903, 19.274], [2.509, 4.02, 14.368], [5.689, 9.735, 19.035], [0.702, 5.966, 18.934], [2.24, 6.098, 22.871], [7.408, 5.418, 16.53], [9.278, 8.366, 17.45], [9.229, 10.099, 21.285], [7.522, 9.06, 19.686], [7.488, 4.806, 23.252], [5.739, 4.85, 21.29], [5.741, 0.849, 22.87], [4.837, 9.557, 13.926], [2.23, 4.334, 18.849], [4.03, 8.503, 19.712], [3.99, 1.995, 23.297], [0.491, 3.435, 21.771], [9.322, 9.68, 18.908], [9.934, 6.537, 17.23], [2.238, 4.846, 21.288], [9.403, 4.108, 17.936], [3.992, 8.684, 21.768], [2.241, 2.32, 21.479], [5.74, 7.572, 21.485], [2.237, 10.095, 21.284], [6.454, 3.927, 15.306], [10.135, 2.223, 17.584], [0.488, 10.054, 23.236], [0.491, 7.247, 23.297], [8.269, 2.693, 16.174], [2.479, 4.428, 16.892], [0.491, 8.684, 21.767], [3.25, 1.4, 15.332], [7.49, 3.44, 21.774], [5.171, 6.358, 19.588], [7.492, 7.248, 23.299], [3.991, 3.435, 21.771], [8.969, 0.522, 17.343], [7.112, 1.08, 16.727], [0.492, 1.995, 23.296], [9.239, 6.101, 22.874], [5.742, 2.322, 21.485], [0.548, 2.519, 15.85], [5.778, 6.822, 16.384], [5.741, 6.1, 22.875], [9.24, 2.323, 21.483], [0.489, 4.805, 23.242], [6.611, 7.854, 14.951], [5.618, 2.629, 19.007], [3.884, 3.511, 19.695], [2.24, 7.569, 21.481], [7.409, 3.481, 19.609], [7.49, 8.689, 21.771], [5.614, 10.038, 17.015], [7.519, 0.661, 13.431], [0.52, 8.686, 19.658], [9.805, 4.965, 19.541], [7.626, 4.746, 18.203], [6.506, 1.063, 14.763], [2.454, 9.742, 17.955], [3.683, 9.775, 16.089], [1.998, 2.256, 17.94], [2.31, 2.849, 15.958], [5.033, 3.316, 13.816], [10.692, 0.815, 19.093], [1.56, 3.855, 10.854], [4.971, 5.327, 15.423], [2.333, 6.171, 15.4], [5.782, 2.64, 17.015], [9.644, 3.807, 14.558], [1.832, 7.328, 13.575], [7.691, 4.257, 13.932], [4.568, 1.203, 13.553]]}, "run_times": ["melt and quench of 2 cells with the learned potential PET-MAD, 64 runs (164 atoms): 1,967 to 5,320 s each on 4 vCPUs (AMD EPYC, Intel Xeon).", "r²SCAN relaxation, 128 runs (164 atoms): 101 to 835 s each on 16 vCPUs (AMD EPYC, Intel Xeon).", "HSE06 single point, 4 runs (164 atoms): 487 to 615 s each on 16 vCPUs (AMD EPYC)."]}